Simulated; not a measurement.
{"formula": "SrY2Si3O10", "space_group": "P-1", "property": "point defect", "of": {"defect": "F on O's site", "site": ["O", "2i", 0.0329, 0.7088, 0.0371]}, "method": {"name": "r²SCAN supercell at one k-point, searched from several starting structures in PBEsol, corrected for its size, and set against HSE06's band edges", "program": "VASP 6.6.1, with our DFT code for the band edges and the permittivity, and pydefect 0.10.1 for the correction"}, "notes": ["The remaining notes are on the crystal's structure and ground state.", "The gap in r²SCAN is typically 20 to 30% too narrow, by our tests."], "caution": "Some of these results are doubtful; see the notes after them.", "structure": {"cell": {"a": 6.763, "b": 6.901, "c": 9.281, "alpha": 72.31, "beta": 86.39, "gamma": 88.05}, "sites": [["Sr", "2i", 0.0977, 0.4057, 0.3179], ["Y", "2i", 0.3406, 0.237, 0.6903], ["Y", "2i", 0.3609, 0.7458, 0.9927], ["Si", "2i", 0.1651, 0.8583, 0.3319], ["Si", "2i", 0.1726, 0.2272, 0.0412], ["Si", "2i", 0.3791, 0.755, 0.6273], ["O", "2i", 0.0303, 0.2781, 0.618], ["O", "2i", 0.0329, 0.7088, 0.0371], ["O", "2i", 0.1153, 0.0855, 0.2195], ["O", "2i", 0.2397, 0.8859, 0.4883], ["O", "2i", 0.2698, 0.5445, 0.7169], ["O", "2i", 0.3184, 0.3994, 0.0656], ["O", "2i", 0.3226, 0.1029, 0.9546], ["O", "2i", 0.3308, 0.7427, 0.2506], ["O", "2i", 0.3862, 0.8945, 0.7404], ["O", "2i", 0.4116, 0.2929, 0.4482]], "relaxed_in": "r²SCAN", "starting_structure": "a measured one from the Crystallography Open Database"}, "values": {"host_band_gap_eV": 6.82, "stable_charges": [1, -1], "transition_levels": [{"charges": "+1/-1", "above_valence_band_eV": 5.48, "below_conduction_band_eV": 1.34}], "formation_energy_with_fermi_level_at_valence_band_top_eV": {"+1": -3.31, "0": 2.47, "-1": 7.64}, "formation_energy_with_fermi_level_in_mid_gap_eV": 0.09, "growth_for_these_energies": {"favours_the_defect": "most", "chemical_potentials_from_elements_at_0_K_eV": {"F": -4.95, "O": -4.53}, "in_equilibrium_with": ["elemental Si", "solid SrF₂ from the Materials Project", "solid SiO₂ from the Materials Project", "solid Y₃Si₃O₁₀F from the Materials Project"]}, "capture_of_a_carrier": {"charge_before": -1, "captures": "hole", "zero_phonon_line_eV": 5.17, "relaxation_energy_eV": 2.24, "mean_phonon_energy_meV": 58, "huang_rhys_factor": 38.5, "classical_barrier_to_nonradiative_capture_eV": 0.96, "emission_peak_if_radiative_eV": 2.93, "emission_width_at_300_K_eV": 0.94}}, "ground_state": {"method": "r²SCAN", "program": "our DFT code", "energy_above_hull_meV_per_atom": 0, "magnetic_order": "none"}, "notes_on_the_results": {"notes": ["Charges from +1 to −1 were calculated, in a supercell of 64 atoms whose images lie 9.5 Å apart. There, at one mean-value k-point, away from Γ, VASP relaxed 13 defect structures with PBEsol, and then, with r²SCAN, the best at each charge that the defect held. A relaxation stops, often at its first step in the second functional, once it is predicted to gain under 4 meV more in the first or 8 meV in the second, and that gain is counted. One that runs out of steps may have up to 50 meV left. The size correction (after Kumagai and Oba) uses a static permittivity of 8.7 to 11.2 by axis. Of three sites it is on the one that is lowest at a charge of +1, by 0.71 and 1.15 eV in PBEsol. Its other charges were started only there, and on another site its levels may differ. Of the ten sites that O has, only three were calculated.", "Aligned by the mean electrostatic potential, HSE06's valence-band top lies 0.81 eV below r²SCAN's, and its conduction-band bottom 0.26 eV above r²SCAN's, whose gap is 5.74 eV with the supercell's settings. Unless it is said below, a deep level stays put while those edges move, so its depth changes by that edge's shift.", "The level (+1/−1) takes more than one electron at once (negative U), and there the charge 0 lies 0.31 eV higher.", "At a charge of +1, it has 1 Si at 1.64 Å, where O had 1 Si at 1.59 Å and 1 Y at 2.24 Å (of which 1 Y is now 2.52 Å away). At a charge of −1, it has 3 Si at 2.10 to 2.89 Å, 2 Y at 2.29 to 2.92 Å, 3 O at 2.33 to 2.44 Å and 1 Sr at 2.83 Å, where O had 1 Si at 1.59 Å, 1 Y at 2.24 Å and 1 Sr at 2.85 Å, and lies 1.3 Å off the site.", "At a charge of −1 the defect can capture a hole from the valence-band top, which frees 5.17 eV. The atoms then move, by 5.7 amu^½ Å in mass-weighted distance, and give 2.24 eV to phonons, so the emission peaks at 2.93 eV. Of that relaxation, 0.46 eV is the correction for the cell's size, mostly for the ions' polarisation beyond it. The motion and its forces are only those within the cell. By the forces that set off that motion, the phonons' mean energy is 58 meV, and so the Huang–Rhys factor is 38. That makes the band 0.85 eV wide at half its height in the cold, and 0.94 eV at 300 K. The two states' parabolas cross 0.96 eV up, which is the classical barrier to capture without light. Any error in HSE06's gap passes into these energies. This capture is at the level (0/−1), 5.17 eV above the valence-band top and 1.65 eV below the conduction-band bottom. That isn't among the levels above, since the state at a charge of 0 misses being stable by 0.31 eV where it comes nearest. In that state, with one unpaired electron and 46% of the atoms' spin on one Si, it has 1 Si at 1.86 Å and 1 Y at 2.29 Å, where O had 1 Si at 1.59 Å and 1 Y at 2.24 Å, and lies 0.7 Å off the site. Stiff modes rule the phonons' mean energy, so the Huang–Rhys factor is a lower bound. The hole is taken from its band's edge, though by this method it first traps itself in this crystal, by 1.02 eV, which would lower the zero-phonon line by as much. In our tests in GaN, this method's emission peaks were 0.15 to 0.9 eV too low.", "F₂ and O₂ are taken as no richer than at 1000 K and 1 bar, and all else is at 0 K. With the Fermi level less than 3.31 eV above the valence-band top its energy is below zero, so it would form until it had pushed the Fermi level back.", "Only the nearest neighbours are listed, so longer bonds may be left out. HSE06 often makes so wide a gap too narrow, by a few tenths of an eV or, in the widest, by over 2 eV, so levels may lie further from one edge or both than is given, and one just inside the true gap may be missed. The edges' error also passes into the formation energies of charged states, and of those with a shallow or localised carrier."], "on_the_method": {"known_error": "Twenty donors' levels were 0.15 eV from measured ones on average, but the seven deeper than 0.1 eV were 0.4 off and the worst 1.4; formation energies were 0.5 eV off for Schottky and Frenkel pairs, nearly all in halides, and a like calculation of neutral oxygen vacancies was 0.8 eV off."}}, "run_times": {"this_property": ["Our DFT code, r²SCAN single point (32 atoms, 24 k-points): 6 s on 16 vCPUs (AMD EPYC).", "Our DFT code, HSE06 single point with band energies (32 atoms, 18 k-points, bands at 1 k-point): 2.8 min on 16 vCPUs (AMD EPYC).", "Our DFT code, r²SCAN single point with band energies (32 atoms, 54 k-points, bands at 4 k-points): 13 s on 16 vCPUs (Intel Xeon).", "Our DFT code, r²SCAN DFPT Γ-point phonons, permittivity and Born charges with their ground state (32 atoms, 24 k-points, further k-points of its own for the field's response): 86 s on 16 vCPUs (AMD EPYC).", "pydefect, finite-size charge corrections, 13 runs: 2 to 3 s each on 4 vCPUs, summing to 29 s.", "Its runs, timed or not, include those on the perfect crystal, and any on an element, but not those behind its hull of competing phases."]}}